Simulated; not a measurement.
{"formula": "BaCa2Te3", "space_group": "P-3m1", "property": "lattice thermal conductivity", "of": {"temperature_K": 300}, "method": {"name": "the phonons' Boltzmann equation with three-phonon, four-phonon and isotope scattering, and wave-like tunnelling between branches, on forces from r²SCAN+rVV10", "program": "The DFT code, phono3py 4.13 and FourPhonon 1.3, with our own scripts for the force constants", "known_error": "In our test of r²SCAN near 300 K on 44 crystals that are bonded in three dimensions, it lay typically 13% above single crystals' measured values and 50% above polycrystals', and one in ten was off by a factor of 2."}, "notes": ["Ba and Ca are ordered here on sites with like surroundings, over which a real sample may mix them at random. The conductivity is the ordered model's. Scattering by disorder is left out, so the disordered alloy's may be several times lower, above all where it mixes unlike masses.", "The conductivity is a mean over directions, for the perfect lattice as it is at 0 K, whether or not that survives to this temperature.", "The force constants were fitted to the forces in 124 randomly displaced supercells, with Born charges found by perturbation theory with r²SCAN.", "The strongest bonds set the cubic forces' share, which says little of a loosely held atom.", "The carriers' medians are weighted by the heat that each mode carries, and that of the free path needn't be the product of the other two. These medians follow whichever modes still carry the heat, so more scattering can raise them.", "Branches are counted from the lowest at each wavevector.", "The phonons' mesh has 2,023 wavevectors, and a listed mode's share of the heat is that of all its equivalent wavevectors together. The modes nearest Γ also stand for the longer waves that the mesh misses, so their shares, and those of the lowest frequencies, depend on the mesh.", "Tunnelling between branches is in the conductivity, and is left out of the shares of the heat and of the medians.", "An element's sites are numbered in the order in which the structure lists them.", "Wavevectors q are in the reciprocal axes of the conventional cell.", "The values leave out spin–orbit coupling.", "The remaining notes are on the crystal's structure and ground state.", "The gap in r²SCAN+rVV10 is typically 20 to 30% too narrow, by our tests.", "With spin–orbit coupling a gap in r²SCAN+rVV10 is usually too narrow, so it needn't be nearer the real one than the gap without."], "values": {"conductivity_W_per_m_K": 4.2, "conductivity_by_axis_W_per_m_K": {"a": 4.1, "b": 4.1, "c": 4.5}, "isotopically_pure_conductivity_W_per_m_K": 4.4, "conductivity_in_100_nm_grains_W_per_m_K": 2.9, "conductivity_by_axis_within_one_100_nm_grain_W_per_m_K": {"a": 3.0, "b": 3.0, "c": 2.9}, "frequency_below_which_heat_is_carried_in_100_nm_grains_cm-1": {"50%": 60, "90%": 95}, "percent_of_heat_by_the_lowest_three_branches_in_100_nm_grains": 51, "lattice_thermal_diffusivity_mm2_per_s": 3.7, "isochoric_heat_capacity_MJ_per_m3_K": 1.14, "heat_carriers": {"median_free_path_nm": 25, "median_speed_km_per_s": 1.7, "median_lifetime_ps": 14, "percent_of_heat_capacity_that_carries_half_the_heat": 4.0}, "frequency_below_which_heat_is_carried_cm-1": {"50%": 49, "90%": 90}, "percent_of_heat_by_frequency_cm-1": {"0 to 20": 14, "20 to 40": 26, "40 to 60": 21, "60 to 80": 22, "80 to 100": 11, "100 to 120": 3, "over 120": 3}, "percent_of_heat_by_branch": {"1": 24, "2": 18, "3": 19, "4": 8, "5": 10, "6": 6, "7 to 18": 14}, "modes_that_carry_the_most_heat": [{"branch": 2, "at": "q = (1/17, 0, 1/7)", "equivalent_wavevectors": 6, "frequency_cm-1": 12, "speed_km_per_s": 1.9, "lifetime_ps": 330, "percent_of_heat": 2.5}, {"branch": 1, "at": "q = (1/17, 0, 1/7)", "equivalent_wavevectors": 6, "frequency_cm-1": 12, "speed_km_per_s": 1.8, "lifetime_ps": 300, "percent_of_heat": 2.2}, {"branch": 3, "at": "q = (0, 0, 1/7)", "equivalent_wavevectors": 2, "frequency_cm-1": 15, "speed_km_per_s": 3.6, "lifetime_ps": 210, "percent_of_heat": 2.1}, {"branch": 1, "at": "q = (1/17, 1/17, 0)", "equivalent_wavevectors": 6, "frequency_cm-1": 15, "speed_km_per_s": 1.8, "lifetime_ps": 320, "percent_of_heat": 2.0}, {"branch": 1, "at": "q = (2/17, 1/17, 1/7)", "equivalent_wavevectors": 12, "frequency_cm-1": 24, "speed_km_per_s": 1.7, "lifetime_ps": 120, "percent_of_heat": 1.1}, {"branch": 3, "at": "q = (1/17, 0, 0)", "equivalent_wavevectors": 6, "frequency_cm-1": 19, "speed_km_per_s": 4.0, "lifetime_ps": 26, "percent_of_heat": 1.1}, {"branch": 1, "at": "q = (0, 1/17, 2/7)", "equivalent_wavevectors": 6, "frequency_cm-1": 18, "speed_km_per_s": 1.9, "lifetime_ps": 160, "percent_of_heat": 1.1}, {"branch": 3, "at": "q = (0, 1/17, 1/7)", "equivalent_wavevectors": 6, "frequency_cm-1": 24, "speed_km_per_s": 3.6, "lifetime_ps": 35, "percent_of_heat": 1.0}], "heat_capacity_weighted_anharmonic_linewidth_percent_of_frequency": 1.4, "cubic_forces_at_classical_thermal_displacements_percent_of_harmonic": 21, "four_phonon_percent_of_heat_carrying_phonons_scattering": 10, "tunnelling_percent_of_conductivity": 2}, "structure": {"cell": {"a": 4.638, "c": 11.419}, "sites": [["Ba", "1a", 0, 0, 0], ["Ca", "2d", "1/3", "2/3", 0.3439], ["Te", "1b", 0, 0, 0.5], ["Te", "2d", "1/3", "2/3", 0.8104]], "relaxed_in": "r²SCAN+rVV10", "starting_structure": "a calculated one from the Alexandria database"}, "ground_state": {"method": "r²SCAN+rVV10", "program": "dft", "energy_above_hull_meV_per_atom": 25, "magnetic_order": "none"}, "notes_on_the_results": {"notes": ["The conductivity would be 12% higher without four-phonon scattering, and 1% lower in the relaxation-time approximation.", "Our own correction for the longest sound waves, which phono3py's mesh samples poorly, gives 5% of the conductivity.", "The grains' walls are taken to scatter every phonon. The conductivity in grains includes 0.10 W/(m K) of tunnelling, which was calculated again with the walls' scattering added to the modes' widths. The values by axis within one grain include tunnelling.", "By the fitted force constants, the lowest optical mode at Γ is 64 cm⁻¹, moving the atoms mostly perpendicular to c, with 56% of its kinetic energy on Te (52% on Te1) and 37% on Ba; and the lowest mode of the waves that double the cell, at A, is 34 cm⁻¹, moving the atoms mostly perpendicular to c, with 51% of its kinetic energy on Te (51% on Te2) and 44% on Ba. Under 40 cm⁻¹ the fit can be off by tens of cm⁻¹, and can hide a weak instability. A mode can be low because its atoms are heavy, so these shares needn't show which atom is held most loosely.", "A separate calculation of its harmonic spectrum, by frozen waves, found no imaginary mode at its own wavevectors."]}, "run_times": {"this_property": ["Drawing of randomly displaced supercells: 2 s on 4 vCPUs (AMD EPYC).", "r²SCAN+rVV10 single point, 64 runs: from 5 s to 35 s (both of those: 30 atoms, 8 k-points) on 16 vCPUs, summing to 12 min.", "r²SCAN+rVV10 single point, 64 runs: from 12 s (18 atoms, 2×2×2 k-mesh) to 42 s (18 atoms, 16 k-points) on 4 vCPUs (Intel Xeon), summing to 35 min.", "r²SCAN DFPT permittivity and Born charges with their ground state (6 atoms, 72 k-points, further k-points of its own for the field's response): 84 s on 4 vCPUs (Intel Xeon).", "phono3py and FourPhonon, phonon Boltzmann transport with three-phonon scattering and randomly sampled four-phonon processes, after a fit of force constants to given forces (6 atoms, 2,023 three-phonon q-points): 3.3 min on 16 vCPUs (AMD EPYC).", "Together these used 6.6 vCPU-hours."]}}